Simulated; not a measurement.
{"formula": "HfPdAuZn", "space_group": "F-43m", "property": "Mössbauer parameters", "of": {"nucleus": "197Au"}, "method": {"name": "r²SCAN", "program": "dft", "known_error": "In our tests on ten salts, and no alloy, its splittings missed the measured ones by 0.4 mm/s on average, and by as much where they were small."}, "notes": ["The parameters are for atoms at rest. They are calculated with harder PAW data than usual. Velocities are for the γ ray of 77.3 keV.", "The line was fitted to shifts from −1.47 to +2.45 mm/s, so one outside that range may be further off.", "The values leave out spin–orbit coupling."], "structure": {"cell": {"a": 6.447}, "sites": [["Hf", "4a", 0, 0, 0], ["Pd", "4c", 0.25, 0.25, 0.25], ["Au", "4d", 0.75, 0.75, 0.75], ["Zn", "4b", 0.5, 0.5, 0.5]], "relaxed_in": "r²SCAN", "starting_structure": "a calculated one from the Alexandria database"}, "values": {"sites": {"Au": {"isomer_shift_mm_per_s": null, "quadrupole_splitting_mm_per_s": 0}}}, "ground_state": {"method": "r²SCAN", "program": "dft", "energy_above_hull_meV_per_atom": 78, "magnetic_order": "none"}, "notes_on_the_results": {"notes": ["At Au the isomer shift comes out as +5.21 mm/s.", "By Löwdin's projections, Au's d orbitals hold 9.55 electrons. These counts move charge from anions to cations, so they compare only between sites with like neighbours, and to about 0.03 electron.", "The isomer shift is against a source in Pt, from the density at the nucleus by a straight line that is fitted to the measured shifts of 12 sites. It misses those by nearly a fifth of their range, so the shift isn't given as a value."]}, "run_times": {"this_property": ["r²SCAN single point with electric field gradients, 2 runs (4 atoms, 800 eV cutoff): 36 s (18×18×18 k-mesh) and 98 s (25×25×25 k-mesh) on 4 vCPUs.", "r²SCAN single point (4 atoms, 15×15×15 k-mesh): 31 s on 4 vCPUs (Intel Xeon).", "Together these used 11 vCPU-minutes."]}}